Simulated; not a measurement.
{"formula": "Li2LaTcN4", "space_group": "Pmn2_1", "property": "refractive index and optical absorption", "method": {"name": "r²SCAN by independent particles, moved to HSE06's gap, without excitons, local fields, phonons or spin–orbit coupling", "program": "dft", "known_error": "In our tests on 54 crystals with direct gaps over 1.2 eV, it missed the refractive index measured below the gap by 3% on average, while Abbe numbers were about a quarter too high, and absorption near the edge was often only half the measured."}, "notes": ["r²SCAN misplaces the f levels of La, so the transitions from or to them are unreliable.", "The onsets share the error of HSE06's gap. In our tests on 150 semiconductors to which it gave 1 to 4 eV, HSE06 missed the measured gap by 0.3 eV on average, and was up to about 1 eV too narrow in ionic ones.", "Coordinates of k are in the reciprocal axes of the conventional cell.", "The remaining notes are on the crystal's structure and ground state.", "The gap in r²SCAN is typically 20 to 30% too narrow, by our tests."], "structure": {"cell": {"a": 7.673, "b": 5.203, "c": 5.177}, "sites": [["Li", "4b", 0.2464, 0.2089, 0], ["La", "2a", 0, 0.2279, 0.4962], ["Tc", "2a", 0, 0.7, 0.0113], ["N", "2a", 0, 0.356, 0.9638], ["N", "2a", 0, 0.735, 0.3578], ["N", "4b", 0.1928, 0.8417, 0.8748]], "relaxed_in": "r²SCAN", "starting_structure": "a calculated one from the Alexandria database"}, "values": {"refractive_index_at_long_wavelengths": 2.67, "electronic_permittivity": 7.14, "refractive_index_at_589_nm": 2.92, "refractive_index_at_589_nm_by_polarisation": {"along a": 3.05, "along b": 2.83, "along c": 2.86}, "birefringence_at_long_wavelengths": 0.155, "birefringence_at_589_nm": 0.224, "abbe_number": 7.6, "onset_of_direct_absorption_at_1_per_μm_eV": 2.95, "onset_above_band_gap_eV": 0.1, "onset_of_direct_absorption_at_10_per_μm_eV": 3.07, "direct_absorption_at_589_nm_per_μm": 0, "efficiency_of_an_ideal_solar_cell_0.5_μm_thick_by_direct_absorption_percent": 5.1}, "ground_state": {"method": "r²SCAN", "program": "dft", "energy_above_hull_meV_per_atom": 0, "magnetic_order": "none"}, "notes_on_the_results": {"notes": ["Every transition is moved up by 0.66 eV, which makes the least direct gap 2.94 eV, as in HSE06. The band gap in HSE06 is 2.85 eV, and without phonons nothing is absorbed between the two.", "The transition across r²SCAN's least direct gap, at a point near k = (0, 0.5, 0.33), is weak: its Kane energy 2|p|²/m is 0.33 eV, as a mean over polarisations (0.00 along a, 0.98 along b and 0.00 along c). That is summed over the 2 transitions within about 0.03 eV of the lowest. The first transition at that point whose mean Kane energy is 1 eV or more lies 0.11 eV higher.", "The polarisations' onsets lie close together: their spread, from where one reaches 1 per μm to where all do, is 0.03 eV.", "Up to 10 eV, the mean ε₂, smoothed by 0.1 eV, has peaks of 11 at 3.6 eV, 8.5 at 4.9 eV, 7.7 at 5.9 eV and 10 at 7.1 eV.", "Sunlight (AM1.5G) offers 2.7 mA/cm² above the band gap of 2.85 eV, of which a film 500 nm thick on a mirror, with no reflection at its front, absorbs 2.2 by direct transitions. With only the radiative loss of a perfect absorber with that gap, a film's efficiency would be 5.1%."]}, "run_times": {"this_property": ["HSE06 single point with band energies (16 atoms, 54 k-points, bands at 8 k-points): 23 s on 16 vCPUs (Intel Xeon).", "r²SCAN single point with independent-particle optics (16 atoms, 90 k-points, 45-point k-mesh for the optics, 132 bands, k·p interpolation between the k-points): 93 s on 4 vCPUs (Intel Xeon).", "r²SCAN single point with independent-particle optics (16 atoms, 90 k-points, 1 k-point for the optics, 57 empty bands): 47 s on 4 vCPUs (Intel Xeon).", "Together these used 15 vCPU-minutes."]}}